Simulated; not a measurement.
{"formula": "RuO2", "space_group": "Pa-3", "property": "the elastic constants, and the bulk, shear and Young's moduli", "method": {"name": "small strains, starting from the crystal as relaxed in vdW-DF2", "program": "VASP 6.6.1", "run_in": "vdW-DF2", "as_run": ["VASP strained the relaxed crystal, in vdW-DF2."], "in_general": "The cell is strained slightly along each independent direction, its atoms are relaxed, and the elastic constants are read from the stresses, in the ground state's own method and magnetic order. The moduli are Hill's means for a dense polycrystal at 0 K. They say how a perfect crystal gives at first, and nothing of when it yields or breaks. Our DFT code, VASP or ABINIT gives the forces and stresses, and our own scripts fit the constants to them. Outside our DFT code they also relax the atoms, and they correct VASP's stress for its cutoff."}, "notes": ["VASP strained the relaxed crystal, in vdW-DF2."], "structure": {"cell": {"a": 4.985}, "sites": [["Ru", "4a", 0, 0, 0], ["O", "8c", 0.3511, 0.3511, 0.3511]], "relaxed_in": "vdW-DF2", "starting_structure": "a calculated one from the Materials Project"}, "values": {"bulk_modulus_in_GPa": 239, "shear_modulus_in_GPa": 133, "Young's_modulus_in_GPa": 337}, "notes_on_the_results": {"notes": ["Elastic constants in GPa (atoms relaxed under strains of about 2%): C₁₁ = 403, C₁₂ = 157, C₄₄ = 140.", "A polycrystal, by Hill's mean: bulk modulus 239 GPa, shear modulus 133 GPa, Young's modulus 337 GPa, Poisson's ratio 0.27."]}, "run_times": {"this_calculation": ["The learned potential PET-OMat, finite-difference Hessian to precondition DFT's relaxation, 2 runs (12 atoms): 12 to 13 s each on 4 vCPUs (Intel Xeon).", "VASP, vdW-DF2 relaxation in a fixed cell for the elastic constants, 2 runs (12 atoms, 12×12×12 k-mesh): 29 min (4 steps) and 31 min (3 steps) on 16 vCPUs.", "Together these used 16 vCPU-hours."]}}